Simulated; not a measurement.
{"formula": "CsFe(SeO3)(SeO4)", "space_group": "R32", "property": "magnetic ground state among collinear orders", "method": {"name": "r²SCAN+U (U = 2.5 eV on Fe)", "program": "dft", "known_error": "On oxides and halides with a U in our tests, it told rightly whether a magnet has a net moment or is an antiferromagnet in 158 of 184, missed measured ordered moments by 0.3 μB on average, and gave an order to 10 of 11 that really have none. Its competing phases and elements may have used any of our builds. Put on one zero, their energies agreed within 0.13 meV per atom in nine of ten, but about one magnetic run in fifty ended in another state."}, "notes": ["The moments are spins alone, and a site's is that within a sphere whose radius is about 0.4 of its atom's shortest bond.", "A label such as O2 counts that element's sites, in the structure's order.", "In our tests on oxides, the gap in r²SCAN with a U missed measured ones by 0.5 eV on average, and was about as often too wide as too narrow."], "caution": "Some of these results are doubtful; see the notes after them.", "structure": {"cell": {"a": 5.423, "c": 44.569}, "sites": [["Cs", "3a", 0, 0, 0], ["Cs", "3b", 0, 0, 0.5], ["Fe", "6c", 0, 0, 0.098], ["Se", "6c", 0, 0, 0.2297], ["Se", "6c", 0, 0, 0.3893], ["O", "6c", 0, 0, 0.3531], ["O", "18f", 0.0072, 0.5597, 0.2649], ["O", "18f", 0.0149, 0.4684, 0.4551]], "relaxed_in": "r²SCAN+U (U = 2.5 eV on Fe)", "starting_structure": "a guess, made by putting other elements into another crystal's structure, and relaxing or resizing it with learned potentials"}, "values": {"magnetic_order": "antiferromagnetic", "kind_of_order_is_decided_in_this_method": true, "net_moment_μB_per_formula_unit": 0.0, "site_moments_μB": {"Fe": [3.98, -3.98], "O2": [0.04, -0.04], "O3": [0.11, -0.11]}, "list_of_orders": [{"order": "the ground state's order (spins opposed in 2/3 of the Fe–Fe pairs at 5.42 Å, 1/3 at 6.88 Å and none at 8.74 Å)", "energy_meV_per_magnetic_atom": -13.3}, {"order": "spins opposed in 2/3 of the Fe–Fe pairs at 5.42 Å, 1/3 at 6.88 Å and all at 8.74 Å", "energy_meV_per_magnetic_atom": -13.3}, {"order": "spins opposed in 2/3 of the Fe–Fe pairs at 5.42 Å, 2/3 at 6.88 Å and none at 8.74 Å", "energy_meV_per_magnetic_atom": -13.3}, {"order": "spins opposed in 2/3 of the Fe–Fe pairs at 5.42 Å, 2/3 at 6.88 Å and all at 8.74 Å", "energy_meV_per_magnetic_atom": -13.3}, {"order": "parallel spins", "energy_meV_per_magnetic_atom": 0}]}, "ground_state": {"method": "r²SCAN+U", "program": "dft", "energy_above_hull_meV_per_atom": 0}, "notes_on_the_results": {"notes": ["By their coarse meshes of k-points, the list's energies can be several meV off.", "The crystal's relaxation began in space group R3 with 22 atoms in the primitive cell, and ended within 0.03 Å of the higher symmetry of space group R32.", "Spins are opposed in 2/3 of the Fe–Fe pairs at 5.42 Å and in 1/3 at 6.87 Å. The spins form (101) layers 0.9 to 3.8 Å apart, two up and two down.", "This is the lowest state found from nine collinear starts. The list's distances and energies, per Fe, are from rougher runs with fewer k-points, on the structure relaxed from parallel spins. With the two compared states relaxed and with the full k-points, this state lies 13.4 meV per Fe below parallel spins. The list leaves out further states, from 0.0 up.", "By our own fit to the orders' energies, the Fe–Fe pairs at 5.42 Å favour opposed spins, yet this order has 1/3 of them parallel. So a non-collinear order, which this search leaves out, may be lower."]}}